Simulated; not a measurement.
{"formula": "Ca3SnBr8", "space_group": "R-3m", "property": "relaxed structure and formation energy", "method": {"name": "r²SCAN+rVV10", "program": "dft", "known_error": "On layered crystals in our tests, it missed measured formation enthalpies by 0.08 eV per atom and volumes by 1.9% on average. Its competing phases and elements may have used any of our builds. Put on one zero, their energies agreed within 0.13 meV per atom in nine of ten, but about one magnetic run in fifty ended in another state."}, "notes": ["A learned potential took the relaxation's first steps, and DFT finished it. No distortion of lower symmetry was looked for, except any that an order of spins or orbitals brings, so the crystal may be unstable against one.", "The values with spin–orbit coupling rest on a further run, with no atom moved. All the others leave it out.", "The hull is built from a list of measured and predicted phases of these elements, in the same method. Most of those were relaxed by a learned potential and then loosely by DFT, which in a few left the potential's cell as it was.", "A label such as Br1 counts that element's sites, in the structure's order.", "The formation energy is relative to fcc Ca, grey Sn and solid Br₂.", "Our list of phases has no other structure of this formula, so none was compared.", "The gap of a halide in r²SCAN+rVV10 is typically 25 to 35% too narrow, by our tests."], "values": {"formation_energy_eV_per_atom": -1.921, "energy_above_hull_meV_per_atom": 11, "cohesive_energy_eV_per_atom": 3.75, "band_gap_eV": 3.33, "gap_is_direct": false, "least_direct_gap_eV": 3.68, "density_g_per_cm3": 3.72, "volume_Å3_per_atom": 32.68, "magnetic_order": "none", "formation_energy_with_spin_orbit_eV_per_atom": -1.915, "band_gap_with_spin_orbit_eV": 3.28, "least_direct_gap_with_spin_orbit_eV": 3.6, "dimensions_of_bonding": 2, "is_polar": false, "nearest_neighbours_Å": {"Ca–Br": 2.9, "Sn–Br": 2.97}, "neighbours": {"Ca": "6 Br (4 at 2.90 and 2 at 2.91 Å) [CaBr₆ octahedron, angles 85 to 95°]", "Sn": "6 Br at 2.97 Å [SnBr₆ octahedron, angles 85 to 95°]", "Br1": "3 Ca at 2.91 Å", "Br2": "2 Ca at 2.90 Å and 1 Sn at 2.97 Å"}, "lowest_mixture_of_other_formulas": [{"formula": "CaBr2", "space_group": "R-3m", "share_of_atoms": 0.75, "formation_energy_eV_per_atom": -2.298, "structure_is_from": "Alexandria"}, {"formula": "SnBr2", "space_group": "Pnma", "share_of_atoms": 0.25, "formation_energy_eV_per_atom": -0.832, "structure_is_from": "the Materials Project"}], "energy_above_that_mixture_meV_per_atom": 11}, "structure": {"cell": {"a": 8.534, "c": 18.653}, "sites": [["Ca", "9d", 0.5, 0, 0.5], ["Sn", "3b", 0, 0, 0.5], ["Br", "6c", 0, 0, 0.2497], ["Br", "18h", 0.1624, 0.8376, 0.0825]], "relaxed_in": "r²SCAN+rVV10", "before_relaxation": {"source": "a calculated one from the Alexandria database", "space_group": "R-3m", "cell": {"a": 8.656, "c": 20.685}, "sites": [["Ca", "9d", 0.5, 0, 0.5], ["Sn", "3b", 0, 0, 0.5], ["Br", "6c", 0, 0, 0.2415], ["Br", "18h", 0.1624, 0.8376, 0.0903]]}}, "notes_on_the_results": {"notes": ["Through its 6 Br, Ca shares edges with 4 Ca and 2 Sn. Through its 6 Br, Sn shares edges with 6 Ca.", "The strongest bonds, judged by their lengths, form layers, and the shortest contact between those is Br–Br at 3.90 Å.", "The CaBr₂ in the mixture lies 7 meV per atom below a measured form, which is in space group Pnnm (COD 4031227).", "No moments survive from a start with parallel spins.", "The band gap is indirect, from the zone-boundary point k = (0, 0.5, 1) to the zone-boundary point k = (0, 0, 1.5). The least direct gap lies at the zone-boundary point k = (0.5, 0, 0.5). Here k is in the reciprocal axes of the conventional cell."]}, "run_times": {"relaxation_and_ground_state": ["The learned potential PET-MAD, first guess at the structure, which DFT may not use (12 atoms): 10 s on 4 vCPUs (Intel Xeon).", "r²SCAN+rVV10 single point, 2 runs (12 atoms, 3×3×3 k-mesh): 6 s and 10 s (spin-polarised) on 4 vCPUs (AMD EPYC).", "r²SCAN+rVV10 relaxation (12 atoms, 3×3×3 k-mesh, 6 steps): 15 s on 4 vCPUs (AMD EPYC).", "r²SCAN+rVV10 relaxation (12 atoms, 98 k-points, 2 steps): 6 s on 16 vCPUs (AMD EPYC).", "r²SCAN+rVV10 single point with band energies, 2 runs (12 atoms, 3×3×3 k-mesh): 9 s (bands at 40 k-points) and 12 s (bands at 43 k-points) on 16 vCPUs (AMD EPYC).", "r²SCAN+rVV10+SOC single point with band energies (12 atoms, 3×3×3 k-mesh, bands at 8 k-points): 8 s on 16 vCPUs (AMD EPYC).", "Together these used 12 vCPU-minutes."]}}